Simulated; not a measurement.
{"formula": "Nd2Te3", "space_group": "Pnma", "property": "relaxed structure and ground state", "method": {"name": "r²SCAN0", "program": "our DFT code", "in_general": "The crystal is relaxed with density functional theory in our DFT code, a plane-wave PAW code, using r²SCAN0, a hybrid of r²SCAN with a quarter of exact exchange, with spin. DFT starts from a learned potential's guess (PET-MAD or PET-OMat) where that lies near the starting structure, and from the starting structure too where the guess goes far. A few collinear magnetic orders are tried wherever a moment survives, and the relaxation keeps the starting symmetry unless such an order lowers it. All this is at 0 K, for perfectly ordered crystals, without zero-point energy, spin–orbit coupling, a Hubbard U or long-range dispersion forces. Here r²SCAN relaxes each crystal first and searches its magnetic orders. r²SCAN0 then relaxes it again on a coarser k-mesh, and its energy is corrected to the usual mesh by the change that r²SCAN shows between the two. In HSE06, where we tested it, that leaves an error of about 2 meV per atom in an insulator, and up to 20 in a metal. Where both functionals give a crystal no moments and a gap of over 0.15 eV, and r²SCAN shows that the coarser mesh displaces its structure, that is corrected in the same way.", "caveats": ["r²SCAN0 is meant for wide gaps. In our tests, those that it put under 5 eV were 0.8 eV too wide on average.", "Holding 4f in the core can leave false steps in formation energy against La and Lu, which keep it in the valence. We haven't measured them in r²SCAN0. A frozen 4f shell overstates the lanthanides' contraction. In our r²SCAN tests against measured cells, insulators' volumes were typically 2% too large with Pr or Nd and 1 to 2% too small with Dy to Tm, against 0.5% too large with Y, La or Lu.", "Spin–orbit coupling, which is left out, may narrow this gap. In our tests on 257 tellurides, pooled over methods from PBE and r²SCAN to hybrids and G₀W₀, it took 0.2 eV off the gap in the median, and up to 0.6.", "Our PAW files hold the 4f electrons of Nd in the core, as those of a trivalent ion, so its 4f moments and levels are left out unless a method treats that shell by name."]}, "notes": ["Nd is calculated as trivalent, with its 4f electrons held in the core, so their moment and levels are left out. Its PAW file is pslibrary's, regenerated by Quantum ESPRESSO 7.5's atomic code with an added f projector that was set by agreement with VASP.", "Holding 4f in the core can leave false steps in formation energy against La and Lu, which keep it in the valence. We haven't measured them in r²SCAN0. A frozen 4f shell overstates the lanthanides' contraction. In our r²SCAN tests against measured cells, insulators' volumes were typically 2% too large with Pr or Nd and 1 to 2% too small with Dy to Tm, against 0.5% too large with Y, La or Lu."], "values": {"volume_Å3_per_atom": 32.85, "density_g_per_cm3": 6.79, "formation_energy_eV_per_atom": -1.932, "band_gap_eV": 1.21, "least_direct_gap_eV": 1.21, "magnetic_order_without_4f_moments": "none"}, "structure": {"cell": {"a": 12.306, "b": 4.426, "c": 12.061}, "sites": [["Nd", "4c", 0.0158, 0.25, 0.1877], ["Nd", "4c", 0.1956, 0.25, 0.4996], ["Te", "4c", 0.1188, 0.25, 0.9442], ["Te", "4c", 0.2749, 0.25, 0.1969], ["Te", "4c", 0.457, 0.25, 0.8759]], "relaxed_in": "r²SCAN0", "starting_structure": "a measured one from the Crystallography Open Database", "before_relaxation": {"space_group": "Pnma", "cell": {"a": 12.186, "b": 4.387, "c": 11.869}, "sites": [["Nd", "4c", 0.0153, 0.25, 0.1876], ["Nd", "4c", 0.196, 0.25, 0.4993], ["Te", "4c", 0.1196, 0.25, 0.9431], ["Te", "4c", 0.274, 0.25, 0.2], ["Te", "4c", 0.4562, 0.25, 0.8764]]}}, "measured": ["Measured at 153 K: a = 12.186 Å, b = 4.387 Å and c = 11.869 Å (Ijjaali and Ibers, Acta Crystallographica C, 2002; COD 2012921). The relaxed volume is 3.5% larger. In the measured cell, the relaxed fractional coordinates put every atom within 0.04 Å of its measured place."], "notes_on_the_results": {"notes": ["Relaxed Nd₂Te₃: space group Pnma, 20 atoms in the primitive cell, 32.85 Å³ per atom, 6.79 g/cm³", "Neighbours: Nd1 has 7 Te (5 at 3.19, 1 at 3.20 and 1 at 3.27 Å). Nd2 has 8 Te (7 at 3.25 to 3.30 and 1 at 3.78 Å). Te1 has 5 Nd (2 at 3.19, 1 at 3.20 and 2 at 3.25 Å). Te2 has 5 Nd (1 at 3.19, 3 at 3.27 and 1 at 3.78 Å). Te3 has 5 Nd (2 at 3.19, 2 at 3.26 and 1 at 3.30 Å).", "Formation energy: −1.932 eV per atom, from double hcp Nd (space group P6_3/mmc) and trigonal Te (space group P3_121).", "Magnetism: no moments. Nd's 4f moment is left out, since its 4f electrons are held in the core.", "r²SCAN had relaxed the crystal to 33.07 Å³ per atom.", "Band gap (r²SCAN0): 1.21 eV, direct, at Γ. Spin–orbit coupling, which is left out, may narrow this gap. In our tests on 257 tellurides, pooled over methods from PBE and r²SCAN to hybrids and G₀W₀, it took 0.2 eV off the gap in the median, and up to 0.6. On this structure r²SCAN's gap is 0.21 eV, and direct. r²SCAN0 is meant for wide gaps. In our tests, those that it put under 5 eV were 0.8 eV too wide on average."]}, "run_times": {"this_calculation": ["The learned potential PET-OMat, first guess at the structure, which DFT may not use (20 atoms): 19 s on 4 vCPUs (Intel Xeon).", "Our DFT code, r²SCAN single point, 4 runs (20 atoms): from 8 s (20 k-points, light settings) to 22 s (20 k-points, spin-polarised) on 4 vCPUs (AMD EPYC), summing to 56 s.", "Our DFT code, r²SCAN single point, 3 runs (20 atoms): from 9 s (81 k-points) to 21 s (96 k-points) on 16 vCPUs, summing to 41 s.", "Our DFT code, r²SCAN relaxation (20 atoms, 32 k-points, 5 steps): 23 s on 16 vCPUs (AMD EPYC).", "Our DFT code, r²SCAN0 relaxation (20 atoms, 12 k-points, 4 steps): 12 min on 32 vCPUs (Intel Xeon).", "Our DFT code, r²SCAN single point with band energies (20 atoms, 40 k-points, bands at 48 k-points): 29 s on 16 vCPUs (Intel Xeon).", "Our DFT code, r²SCAN single point with band energies (20 atoms, 40 k-points, bands at 4 k-points): 16 s on 4 vCPUs (AMD EPYC).", "Our DFT code, r²SCAN0 single point (20 atoms, 20 k-points): 3.0 min on 32 vCPUs (Intel Xeon).", "Together these used 8.4 vCPU-hours."]}}